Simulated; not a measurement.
{"formula": "KLiInAs2", "space_group": "C2/m", "property": "effective masses", "method": {"name": "r²SCAN+rVV10 without spin–orbit coupling or phonons, as the bare bands' conductivity masses, averaged over each edge's carriers at 300 K", "program": "The DFT code and BoltzTraP2 26.3.1"}, "notes": ["A carrier's mass is the harmonic mean over directions.", "The distance to the next band is the least at one k-point, among the states within 0.1 eV of the edge.", "Coordinates of k are in the reciprocal axes of the conventional cell."], "caution": "Some of these results are doubtful; see the notes after them.", "values": {"electron_mass_mₑ": 0.13, "electron_masses_by_direction_mₑ": {"along b": 0.072, "at 9° from c": 0.2, "at 9° from the normal to the bc plane": 0.26}, "electron_density_of_states_mass_mₑ": 0.22, "effective_density_of_conduction_states_at_300_K_per_cm3": 2.6e+18, "conduction_bottom_at": "near k = (0.35, 0, −0.33)", "distance_to_the_next_conduction_band_eV": 0.72, "hole_mass_mₑ": 0.28, "hole_masses_by_direction_mₑ": {"along b": 0.11, "at 11° from c": 0.6, "at 11° from the normal to the bc plane": 7.0}, "hole_density_of_states_mass_mₑ": 0.82, "effective_density_of_valence_states_at_300_K_per_cm3": 1.9e+19, "valence_top_at": "zone-boundary point k = (0, 0, 0.5)", "distance_to_the_next_valence_band_eV": 0.35}, "structure": {"cell": {"a": 13.698, "b": 4.539, "c": 8.642, "beta": 112.3}, "sites": [["K", "4i", 0.2062, 0, 0.1521], ["Li", "4i", 0.3495, 0, 0.5666], ["In", "4i", 0.0127, 0, 0.7025], ["As", "4i", 0.1598, 0, 0.5778], ["As", "4i", 0.4553, 0, 0.1021]], "relaxed_in": "r²SCAN+rVV10", "starting_structure": "a calculated one from the Alexandria database"}, "ground_state": {"method": "r²SCAN+rVV10", "program": "dft", "energy_above_hull_meV_per_atom": 39, "magnetic_order": "none"}, "notes_on_the_results": {"notes": ["The gap of these bands, 0.31 eV, is well under HSE06's with spin–orbit coupling, 0.59, so a light band's mass is probably too light.", "The remaining notes are on the crystal's structure and ground state.", "In r²SCAN+rVV10, a gap as narrow as this crystal's is often half the real one, or less."], "on_the_method": {"known_error": "These bands' gap is far from HSE06's, which our tests don't cover, and a light band's mass can then be off by a factor of two or more."}}, "run_times": {"this_property": ["r²SCAN+rVV10 single point with band energies, 6 runs (10 atoms, 108 k-points): from 5 s (bands at 38 k-points) to 13 s (bands at 320 k-points) on 16 vCPUs (Intel Xeon), summing to 58 s.", "r²SCAN+rVV10 single point with band energies (10 atoms, 108 k-points, bands at 1 k-point): 9 s on 4 vCPUs (Intel Xeon).", "BoltzTraP2, band interpolation and Boltzmann transport (10 atoms, 4 bands, 558 irreducible k-points): 26 s on 4 vCPUs (Intel Xeon).", "Together these used 18 vCPU-minutes."]}}